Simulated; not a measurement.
{"formula": "CaCu2F6", "space_group": "I4/mmm", "property": "effective masses", "method": {"name": "r²SCAN without spin–orbit coupling or phonons, as the bare bands' conductivity masses, averaged over each edge's carriers at 300 K", "program": "The DFT code and BoltzTraP2 26.3.1"}, "notes": ["A carrier's mass is the harmonic mean over directions.", "The distance to the next band is the least at one k-point, among the states within 0.1 eV of the edge.", "The masses are averaged over magnetic domains.", "The moments are held in their order, which a real crystal may have lost at 300 K. Another order, even of nearly the same energy, can halve or double a heavy mass.", "Values are capped at 50 mₑ. A heavier mass is only rough, and the interpolation's noise can make it far too light.", "The remaining notes are on the crystal's structure and ground state.", "r²SCAN can choose the wrong magnetic order, or give one to a crystal that really has none."], "caution": "Some of these results are doubtful; see the notes after them.", "values": {"electron_mass_mₑ": 3.8, "electron_masses_by_direction_mₑ": {"in the ab plane": 4.7, "along c": 2.8}, "electron_density_of_states_mass_mₑ": 4.2, "effective_density_of_conduction_states_at_300_K_per_cm3": 2.2e+20, "distance_to_the_next_conduction_band_of_its_spin_eV": 0.24, "hole_mass_mₑ": 1.9, "hole_masses_by_direction_mₑ": {"in the ab plane": 1.3, "along c": "over 50"}, "hole_density_of_states_mass_mₑ": 6.2, "effective_density_of_valence_states_at_300_K_per_cm3": 3.8e+20, "distance_to_the_next_valence_band_of_its_spin_eV": 0.0}, "structure": {"cell": {"a": 4.224, "c": 12.335}, "sites": [["Ca", "2a", 0, 0, 0], ["Cu", "4d", 0, 0.5, 0.25], ["F", "4e", 0, 0, 0.2411], ["F", "8g", 0, 0.5, 0.101]], "relaxed_in": "r²SCAN", "starting_structure": "a calculated one from the Alexandria database"}, "ground_state": {"method": "r²SCAN", "program": "dft", "energy_above_hull_meV_per_atom": 82, "magnetic_order": "antiferromagnetic"}, "notes_on_the_results": {"notes": ["Holes: 1.29 mₑ in the ab plane and 46000 along c, with a harmonic mean of 1.93. Their density-of-states mass, with all bands and valleys, is 6.16 mₑ. At the edge's own wavevector, the next band of its spin lies 0.01 eV lower. Among the states within 0.1 eV of the edge, that vertical distance falls to zero.", "The gap of these bands, 1.01 eV, is well under HSE06's, 4.05, but HSE06 can overstate the gaps of such compounds, so either may be the nearer.", "The magnetic cell is twice as large as the crystal's primitive cell. That folds the bands, so the next band can be the same one, brought from another wavevector.", "The remaining notes are on the crystal's structure and ground state.", "Another structure of this formula, one from Alexandria in space group C2/m, lies 33 meV per atom below the crystal.", "Without a U, the gap in r²SCAN of a compound with moments on an open d shell can be several times too narrow."], "on_the_method": {"known_error": "We have no test on magnets or on bands as narrow as its electrons', whose masses depend strongly on the functional, and whose real carriers often hop as small polarons."}}, "run_times": {"this_property": ["r²SCAN single point with band energies, 6 runs (18 atoms, 400 k-points, spin-polarised): from 14 s (bands at 1 k-point) to 40 s (bands at 320 k-points) on 16 vCPUs (AMD EPYC), summing to 2.7 min.", "BoltzTraP2, band interpolation and Boltzmann transport (18 atoms, 8 bands, 436 irreducible k-points): 8 s on 4 vCPUs (AMD EPYC).", "Together these used 44 vCPU-minutes."]}}